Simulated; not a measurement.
{"material": "Sn(100) on CaZrO₃(001) (orthorhombic perovskite structure)", "family": "metal films on oxides and halides", "design": {"metal": "Sn(100)", "substrate": "CaZrO3(001)"}, "interface": "Sn(100) on CaZrO₃(001) (orthorhombic perovskite structure)", "metal_structure": "β-tin", "model": "A clean film on a clean face, at 0 K. It is strained to a common cell with at least six of its atoms to a layer, and never to a smaller one or a multiple of that, even where the two lattices match, so it usually meets the face at many different sites. The work of adhesion is the work to part them, or twice the metal's surface energy if that is less. The contact angle follows from it by the Young–Dupré equation.", "method": "r²SCAN+rVV10 with PAW at 450 eV, in the DFT code. The learned potential PET-MAD searched for the face's reconstruction and the film's placing, and DFT relaxed the lowest that it found, with the ceramic's lower half held and the film's outer layers rigid. There is no dipole correction. Each material's crystal and surface energy, and an insulator's band edges, were calculated once beforehand, and aren't among this design's timed runs.", "check_against_measurements": {"summary": "The work of adhesion was compared with published wetting, mostly read at second hand (Harding 1970, Ogino 1973, Li 1992, Gladkikh 2015, and others). Nearly all is of liquid drops, whose works were divided by 0.78, the median ratio of the liquids' measured tensions to the calculated surface energies. On 46 pairs, changes were 0.73 J/m² off, against 0.84 for predicting none, but changes of substrate alone were no better than predicting none, and Fe, Co and Ni on silica came out about 1 J/m² too low. So the least change is supported only for a change of metal. A single contact angle, fitted to all pairs, does better, at 0.60. Pairs that reacted in the laboratory were left out, though some are allowed here, such as Ti on MgO. The angle was not scored, and the height and the barrier are unchecked. Three pairs that were found later, on Y₂O₃ and BaTiO₃, were missed by 0.4 to 0.6 J/m², and leave those figures nearly as they are. Only 16 of the listed crystals were compared, so the rest are unchecked, as are films of Sb, Bi and compounds.", "properties": {"work of adhesion": {"bar": "missed, with an error in a change of 0.73 J/m² where at most 0.45 was allowed, and 73% of signs right where 80% were needed", "least_change_taken_as_resolved": "0.8 J/m²"}}, "failed": {"a work of adhesion's change between two substrates": "an error in a change of 0.68 J/m², against a bar of 0.45 and 0.60 for predicting no change"}}, "work_of_adhesion_J_per_m2": 0.77, "work_to_part_J_per_m2": 0.77, "work_to_part_before_sides_relax_J_per_m2": 1.17, "work_to_part_by_PET_MAD_J_per_m2": 0.45, "given_back_as_sides_relax_J_per_m2": {"film": 0.07, "ceramic": 0.33}, "contact_angle_degrees": 73, "metal_surface_energy_J_per_m2": 0.59, "ceramic_surface_energy_mean_of_both_faces_J_per_m2": 1.5, "first_layer_above_highest_ceramic_atom_angstrom": 2.14, "first_layer_to_nearest_ceramic_atom": {"Sn–O": {"least_angstrom": 2.19, "mean_angstrom": 2.96, "film_atoms": 10, "film_atoms_near_the_least": 4, "near_means_within_angstrom": 0.35}, "Sn–Ca": {"least_angstrom": 3.38, "mean_angstrom": 3.51, "film_atoms": 10, "film_atoms_near_the_least": 9, "near_means_within_angstrom": 0.35}, "Sn–Zr": {"least_angstrom": 3.37, "mean_angstrom": 3.71, "film_atoms": 10, "film_atoms_near_the_least": 6, "near_means_within_angstrom": 0.35}}, "in_the_top_angstrom_of_a_cell_of_the_bare_face": "4 O, 2 Ca and 2 Zr", "area_angstrom2": 92.0, "film_principal_strains": [0.0131, -0.0191], "angle_as_laid_between_film_shortest_in_plane_bond_and_face_shortest_repeat_degrees": 15.5, "k_mesh": [5, 2, 1], "electron_barrier_with_HSE06_edges_eV": 1.62, "ceramic_HSE06_gap_on_its_mesh_eV": 5.66, "barrier_range_over_the_middle_atoms_eV": 0.53, "barrier_definition": "The bulk's HSE06 conduction edge, lined up on the electrostatic potential at the slab's middle atoms, less the slab's r²SCAN+rVV10 Fermi level. The range is the span of those atoms' line-ups. That span is between single sites of a thin, relaxed slab, and isn't the mean's error. In 173 test designs the innermost atoms alone moved the mean by at most about 0.25 eV.", "bulk_HSE06_and_r2SCAN_edges_seconds_on_16_CPUs": 69, "crystals": ["CaZrO₃ is indexed in Pnma, with a = 5.755 Å, b = 7.991 Å, c = 5.565 Å, as DFT relaxed it. It started from the Crystallography Open Database's entry 1532747, which PET-MAD relaxed first."], "structure_relaxed_by_PET_MAD": {"cell_angstrom": [[5.755, 0.0, 0.0], [0.0, 15.982, 0.0], [0.0, 0.0, 32.242]], "elements": ["O", "O", "O", "O", "O", "O", "Ca", "Ca", "Zr", "Zr", "Zr", "Zr", "Ca", "Ca", "O", "O", "O", "O", "O", "O", "O", "O", "O", "O", "O", "O", "Ca", "Ca", "Zr", "Zr", "Zr", "Zr", "Ca", "Ca", "O", "O", "O", "O", "O", "O", "O", "O", "O", "O", "O", "O", "Ca", "Ca", "Zr", "Zr", "Zr", "Zr", "Ca", "Ca", "O", "O", "O", "O", "O", "O", "O", "O", "O", "O", "O", "O", "Ca", "Ca", "Zr", "Zr", "Zr", "Zr", "Ca", "Ca", "O", "O", "O", "O", "O", "O", "Sn", "Sn", "Sn", "Sn", "Sn", "Sn", "Sn", "Sn", "Sn", "Sn", "Sn", "Sn", "Sn", "Sn", "Sn", "Sn", "Sn", "Sn", "Sn", "Sn", "Sn", "Sn", "Sn", "Sn", "Sn", "Sn", "Sn", "Sn", "Sn", "Sn", "Sn", "Sn", "Sn", "Sn", "Sn", "Sn", "Sn", "Sn", "Sn", "Sn"], "positions_angstrom": [[4.909, 3.932, 5.5], [4.909, 11.922, 5.5], [4.909, 0.064, 5.5], [4.909, 8.054, 5.5], [2.657, 5.993, 5.687], [2.657, 13.984, 5.687], [0.242, 1.998, 6.229], [0.242, 9.988, 6.229], [3.162, 15.909, 6.335], [3.162, 7.918, 6.335], [3.162, 4.067, 6.335], [3.162, 12.058, 6.335], [0.3, 5.993, 6.01], [0.3, 13.984, 6.01], [2.628, 1.997, 6.313], [2.628, 9.988, 6.313], [1.221, 4.354, 7.431], [1.221, 12.345, 7.431], [1.222, 7.632, 7.431], [1.222, 15.623, 7.431], [3.927, 4.357, 8.133], [3.927, 12.348, 8.133], [3.927, 7.628, 8.133], [3.927, 15.619, 8.133], [5.479, 1.998, 8.465], [5.479, 9.988, 8.465], [2.573, 5.993, 9.084], [2.573, 13.983, 9.084], [0.063, 0.003, 9.065], [0.063, 7.994, 9.065], [0.062, 3.992, 9.065], [0.062, 11.983, 9.065], [3.201, 1.997, 9.221], [3.201, 9.988, 9.221], [0.223, 5.993, 9.666], [0.223, 13.984, 9.666], [1.729, 3.535, 10.206], [1.729, 11.525, 10.206], [1.729, 0.461, 10.206], [1.729, 8.452, 10.206], [4.579, 3.545, 10.831], [4.598, 11.53, 10.806], [4.594, 0.459, 10.809], [4.581, 8.456, 10.814], [3.087, 5.989, 11.38], [3.115, 13.984, 11.341], [0.291, 2.01, 11.834], [0.297, 9.985, 11.831], [2.914, 0.008, 11.903], [2.917, 8.01, 11.939], [2.908, 3.982, 11.954], [2.912, 11.972, 11.907], [5.481, 5.991, 11.926], [5.461, 13.97, 11.878], [2.621, 1.987, 12.506], [2.636, 9.996, 12.52], [0.982, 4.234, 12.852], [1.026, 12.352, 12.868], [0.995, 7.741, 12.816], [1.014, 15.613, 12.874], [3.945, 4.386, 13.752], [3.98, 12.317, 13.632], [4.001, 7.564, 13.688], [3.947, 15.664, 13.659], [5.467, 1.958, 14.213], [5.494, 10.024, 14.233], [2.848, 6.07, 15.091], [3.107, 13.97, 15.01], [0.124, 15.931, 14.602], [0.143, 7.986, 14.602], [0.118, 4.0, 14.634], [0.132, 12.041, 14.612], [3.126, 1.868, 14.731], [3.165, 10.129, 14.76], [6.239, 5.992, 14.944], [5.504, 13.988, 15.123], [1.746, 3.444, 15.711], [1.895, 11.98, 15.606], [1.858, 0.01, 15.653], [1.866, 8.429, 15.59], [4.633, 7.981, 17.699], [4.684, 11.265, 17.696], [4.757, 14.408, 17.99], [4.684, 17.58, 17.714], [4.583, 20.815, 17.744], [1.751, 8.866, 17.729], [1.802, 12.103, 17.805], [1.839, 15.581, 17.813], [1.76, 18.813, 17.774], [1.66, 21.829, 18.327], [1.796, 6.871, 21.001], [1.807, 9.962, 20.91], [1.793, 13.153, 20.913], [1.793, 16.33, 20.922], [1.749, 19.476, 20.911], [4.668, 7.771, 20.694], [4.687, 10.936, 20.652], [4.666, 14.102, 20.882], [4.67, 17.323, 20.658], [4.617, 20.515, 20.726], [4.662, 8.38, 23.808], [4.662, 11.577, 23.808], [4.662, 14.773, 23.808], [4.662, 17.97, 23.808], [4.662, 21.166, 23.808], [1.785, 9.18, 23.808], [1.785, 12.376, 23.808], [1.785, 15.572, 23.808], [1.785, 18.769, 23.808], [1.785, 21.965, 23.808], [1.785, 6.782, 26.742], [1.785, 9.979, 26.742], [1.785, 13.175, 26.742], [1.785, 16.371, 26.742], [1.785, 19.568, 26.742], [4.663, 7.582, 26.742], [4.663, 10.778, 26.742], [4.663, 13.974, 26.742], [4.663, 17.17, 26.742], [4.663, 20.367, 26.742]]}, "structure_relaxed_by_DFT": {"cell_angstrom": [[5.755, 0.0, 0.0], [0.0, 15.982, 0.0], [0.0, 0.0, 32.242]], "elements": ["O", "O", "O", "O", "O", "O", "Ca", "Ca", "Zr", "Zr", "Zr", "Zr", "Ca", "Ca", "O", "O", "O", "O", "O", "O", "O", "O", "O", "O", "O", "O", "Ca", "Ca", "Zr", "Zr", "Zr", "Zr", "Ca", "Ca", "O", "O", "O", "O", "O", "O", "O", "O", "O", "O", "O", "O", "Ca", "Ca", "Zr", "Zr", "Zr", "Zr", "Ca", "Ca", "O", "O", "O", "O", "O", "O", "O", "O", "O", "O", "O", "O", "Ca", "Ca", "Zr", "Zr", "Zr", "Zr", "Ca", "Ca", "O", "O", "O", "O", "O", "O", "Sn", "Sn", "Sn", "Sn", "Sn", "Sn", "Sn", "Sn", "Sn", "Sn", "Sn", "Sn", "Sn", "Sn", "Sn", "Sn", "Sn", "Sn", "Sn", "Sn", "Sn", "Sn", "Sn", "Sn", "Sn", "Sn", "Sn", "Sn", "Sn", "Sn", "Sn", "Sn", "Sn", "Sn", "Sn", "Sn", "Sn", "Sn", "Sn", "Sn"], "positions_angstrom": [[4.909, 3.932, 5.5], [4.909, 11.922, 5.5], [4.909, 0.064, 5.5], [4.909, 8.054, 5.5], [2.657, 5.993, 5.687], [2.657, 13.984, 5.687], [0.242, 1.998, 6.229], [0.242, 9.988, 6.229], [3.162, 15.909, 6.335], [3.162, 7.918, 6.335], [3.162, 4.067, 6.335], [3.162, 12.058, 6.335], [0.3, 5.993, 6.01], [0.3, 13.984, 6.01], [2.628, 1.997, 6.313], [2.628, 9.988, 6.313], [1.221, 4.354, 7.431], [1.221, 12.345, 7.431], [1.222, 7.632, 7.431], [1.222, 15.623, 7.431], [3.927, 4.357, 8.133], [3.927, 12.348, 8.133], [3.927, 7.628, 8.133], [3.927, 15.619, 8.133], [5.479, 1.998, 8.465], [5.479, 9.988, 8.465], [2.573, 5.993, 9.084], [2.573, 13.983, 9.084], [0.063, 0.003, 9.065], [0.063, 7.994, 9.065], [0.062, 3.992, 9.065], [0.062, 11.983, 9.065], [3.201, 1.997, 9.221], [3.201, 9.988, 9.221], [0.223, 5.993, 9.666], [0.223, 13.984, 9.666], [1.729, 3.535, 10.206], [1.729, 11.525, 10.206], [1.729, 0.461, 10.206], [1.729, 8.452, 10.206], [4.584, 3.536, 10.805], [4.602, 11.526, 10.785], [4.602, 0.462, 10.789], [4.584, 8.468, 10.791], [3.095, 5.992, 11.365], [3.124, 13.987, 11.327], [0.304, 2.013, 11.824], [0.309, 9.986, 11.821], [2.918, 0.008, 11.896], [2.926, 8.009, 11.937], [2.918, 3.989, 11.946], [2.917, 11.976, 11.901], [5.478, 5.996, 11.944], [5.453, 13.975, 11.883], [2.627, 1.99, 12.486], [2.641, 10.0, 12.512], [0.997, 4.238, 12.827], [1.036, 12.362, 12.843], [1.005, 7.746, 12.789], [1.032, 15.607, 12.856], [3.958, 4.393, 13.73], [3.982, 12.32, 13.615], [4.01, 7.559, 13.668], [3.952, 15.676, 13.644], [5.476, 1.958, 14.197], [5.492, 10.035, 14.23], [2.856, 6.064, 15.075], [3.103, 13.98, 14.976], [0.147, 15.938, 14.579], [0.173, 7.998, 14.576], [0.147, 4.001, 14.607], [0.155, 12.05, 14.587], [3.132, 1.87, 14.704], [3.169, 10.14, 14.749], [6.234, 5.998, 14.914], [5.49, 13.994, 15.097], [1.762, 3.449, 15.69], [1.904, 11.998, 15.583], [1.866, 0.008, 15.636], [1.873, 8.438, 15.57], [4.652, 8.018, 17.7], [4.701, 11.256, 17.687], [4.731, 14.386, 17.964], [4.676, 17.594, 17.703], [4.625, 20.839, 17.738], [1.775, 8.822, 17.765], [1.821, 12.036, 17.829], [1.817, 15.462, 17.825], [1.758, 18.715, 17.762], [1.702, 21.769, 18.284], [1.795, 6.89, 20.916], [1.806, 9.987, 20.837], [1.791, 13.191, 20.798], [1.784, 16.351, 20.811], [1.747, 19.499, 20.823], [4.671, 7.708, 20.619], [4.685, 10.889, 20.584], [4.663, 14.06, 20.809], [4.66, 17.278, 20.602], [4.616, 20.464, 20.646], [4.658, 8.377, 23.714], [4.658, 11.574, 23.714], [4.658, 14.77, 23.714], [4.658, 17.966, 23.714], [4.658, 21.162, 23.714], [1.781, 9.176, 23.714], [1.781, 12.373, 23.714], [1.781, 15.569, 23.714], [1.781, 18.765, 23.714], [1.781, 21.962, 23.714], [1.781, 6.779, 26.648], [1.781, 9.975, 26.648], [1.781, 13.172, 26.648], [1.781, 16.368, 26.648], [1.781, 19.564, 26.648], [4.658, 7.578, 26.648], [4.658, 10.774, 26.648], [4.658, 13.971, 26.648], [4.658, 17.167, 26.648], [4.658, 20.363, 26.648]]}, "run_times": ["search of a film's placings with PET-MAD (120 atoms): 75 s on 16 vCPUs (AMD EPYC).", "r²SCAN+rVV10 relaxation of a slab, 5 runs (40 to 120 atoms): 86 to 778 s each on 16 vCPUs (AMD EPYC, Intel Xeon).", "r²SCAN+rVV10 levels of a slab (120 atoms): 146 s on 16 vCPUs (Intel Xeon)."]}